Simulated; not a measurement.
{"formula": "KTe3O6F", "space_group": "R-3", "property": "phonon spectrum", "method": {"name": "harmonic phonons by finite displacements in r²SCAN", "program": "The DFT code for the forces and phonopy 4.13 for the interpolation, with our own scripts for the force constants and sums", "known_error": "In our tests of r²SCAN on insulators without moments, the highest optical frequency at Γ, without any longitudinal shift, was typically 1.3% from the measured one (91 crystals) and the entropy at 298 K 1.2% (62), with nine in ten within about 6 and 4%, but one soft polar mode was 30% too low."}, "notes": ["The force constants are from frozen waves at 4 distinct wavevectors, on a superlattice that is at least 14 Å across.", "The LO–TO splitting is from Born charges and ε∞ found by perturbation theory with r²SCAN.", "The optical frequencies at Γ are without the shift of the longitudinal modes.", "The sums over the modes are given whether or not the crystal survives to each temperature, and leave out anharmonicity and thermal expansion.", "An instability between the calculated wavevectors could be missed, as could a weak one to a uniform strain.", "The Debye temperature is that of a Debye spectrum with the same mean frequency, and can lie far from the usual one, which rests on the sound waves.", "The dispersion's lines are in the reciprocal axes of the conventional cell, and run from Γ up to the wave that doubles the primitive cell. A point with * is interpolated, which is least sure for the lowest branches, and can make a real mode imaginary. At ζ = 0 the longitudinal modes have their shift for that direction.", "Wavevectors q are in the reciprocal axes of the conventional cell.", "The values leave out spin–orbit coupling.", "The remaining notes are on the crystal's structure and ground state.", "The gap in r²SCAN is typically 20 to 30% too narrow, by our tests."], "structure": {"cell": {"a": 9.461, "c": 14.125}, "sites": [["K", "6c", 0, 0, 0.1541], ["Te", "18f", 0.018, 0.2649, 0.6291], ["O", "18f", 0.0343, 0.4749, 0.6213], ["O", "18f", 0.0363, 0.5705, 0.9204], ["F", "6c", 0, 0, 0.3431]], "relaxed_in": "r²SCAN", "starting_structure": "a measured one from the Crystallography Open Database"}, "values": {"has_imaginary_modes": false, "highest_frequency_cm-1": 758, "optical_frequencies_at_gamma_cm-1": [64, 64, 68, 80, 80, 82, 92, 92, 111, 111, 116, 119, 120, 120, 122, 122, 130, 130, 146, 147, 147, 147, 164, 175, 177, 207, 207, 219, 240, 251, 251, 253, 253, 280, 280, 306, 312, 312, 317, 333, 352, 352, 372, 372, 375, 407, 407, 426, 455, 479, 479, 590, 590, 590, 591, 661, 663, 663, 696, 696, 710, 710, 734], "highest_longitudinal_frequency_at_gamma_cm-1": 752, "frequencies_at_zone_boundary_cm-1": {"q = (1/2, 0, 1/2)": [28, 37, 50, 52, 61, 64, 65, 73, 83, 97, 97, 104, 104, 109, 112, 123, 126, 128, 132, 143, 144, 156, 157, 166, 172, 181, 182, 188, 191, 206, 214, 225, 244, 246, 251, 256, 281, 287, 294, 314, 318, 325, 338, 347, 379, 380, 390, 397, 407, 411, 432, 463, 477, 480, 587, 589, 595, 654, 662, 663, 676, 683, 693, 723, 725, 741], "q = (0, 0, 3/2)": [33, 33, 54, 59, 59, 73, 73, 76, 84, 99, 99, 105, 105, 117, 124, 124, 130, 130, 136, 136, 143, 143, 148, 148, 158, 166, 167, 177, 198, 198, 224, 235, 252, 252, 252, 252, 274, 274, 306, 314, 314, 316, 355, 376, 376, 378, 378, 389, 403, 403, 427, 447, 474, 474, 592, 592, 592, 608, 655, 655, 675, 697, 697, 711, 711, 758], "q = (0, 1/2, 1)": [36, 38, 44, 60, 60, 69, 71, 74, 77, 92, 100, 101, 106, 113, 114, 124, 128, 132, 135, 141, 146, 154, 156, 166, 171, 178, 181, 186, 192, 204, 215, 221, 242, 243, 250, 259, 281, 289, 294, 314, 321, 323, 342, 353, 380, 388, 396, 401, 402, 411, 417, 464, 469, 481, 587, 594, 599, 645, 645, 663, 672, 675, 700, 713, 727, 751]}, "dispersion_cm-1": {"(ζ, 0, 0)": {"ζ = 0": [0, 0, 0, 64, 64, 68, 80, 81, 82, 92, 92, 111, 115, 116, 119, 120, 120, 122, 122, 130, 130, 146, 147, 147, 164, 175, 177, 207, 207, 218, 219, 240, 251, 253, 253, 258, 280, 280, 306, 313, 316, 317, 333, 352, 372, 372, 375, 406, 407, 426, 455, 458, 479, 479, 590, 590, 591, 661, 663, 663, 689, 696, 696, 710, 733, 734], "ζ = 3/4*": [31, 39, 47, 54, 63, 65, 70, 77, 79, 93, 101, 103, 107, 115, 116, 121, 130, 130, 132, 138, 148, 151, 155, 160, 161, 166, 179, 184, 197, 206, 223, 225, 245, 249, 255, 255, 276, 277, 303, 313, 315, 322, 345, 358, 374, 379, 392, 394, 403, 406, 426, 455, 475, 477, 588, 592, 599, 621, 656, 660, 673, 689, 701, 708, 719, 755], "ζ = 3/2": [36, 38, 44, 60, 60, 69, 71, 74, 77, 92, 100, 101, 106, 113, 114, 124, 128, 132, 135, 141, 146, 154, 156, 166, 171, 178, 181, 186, 192, 204, 215, 221, 242, 243, 250, 259, 281, 289, 294, 314, 321, 323, 342, 353, 380, 388, 396, 401, 402, 411, 417, 464, 469, 481, 587, 594, 599, 645, 645, 663, 672, 675, 700, 713, 727, 751]}, "(ζ, ζ, 0)": {"ζ = 0": [0, 0, 0, 64, 64, 68, 80, 81, 82, 92, 92, 111, 115, 116, 119, 120, 120, 122, 122, 130, 130, 146, 147, 147, 164, 175, 177, 207, 207, 218, 219, 240, 251, 253, 253, 258, 280, 280, 306, 313, 316, 317, 333, 352, 372, 372, 375, 406, 407, 426, 455, 458, 479, 479, 590, 590, 591, 661, 663, 663, 689, 696, 696, 710, 733, 734], "ζ = 1/3*": [30, 39, 47, 49, 53, 61, 75, 83, 84, 93, 97, 102, 103, 108, 117, 121, 128, 130, 134, 145, 151, 152, 162, 165, 167, 184, 184, 190, 195, 197, 217, 221, 242, 245, 247, 256, 285, 286, 289, 314, 320, 324, 345, 354, 378, 386, 392, 399, 406, 408, 424, 466, 469, 482, 586, 592, 596, 649, 653, 663, 675, 678, 700, 717, 725, 749], "ζ = 1/2": [36, 38, 44, 60, 60, 69, 71, 74, 77, 92, 100, 101, 106, 113, 114, 124, 128, 132, 135, 141, 146, 154, 156, 166, 171, 178, 181, 186, 192, 204, 215, 221, 242, 243, 250, 259, 281, 289, 294, 314, 321, 323, 342, 353, 380, 388, 396, 401, 402, 411, 417, 464, 469, 481, 587, 594, 599, 645, 645, 663, 672, 675, 700, 713, 727, 751]}, "(0, 0, ζ)": {"ζ = 0": [0, 0, 0, 64, 64, 71, 80, 80, 82, 92, 92, 111, 111, 119, 120, 120, 122, 122, 125, 130, 130, 146, 147, 147, 148, 164, 175, 179, 207, 207, 219, 240, 251, 251, 253, 253, 280, 280, 306, 313, 313, 323, 344, 352, 352, 372, 372, 375, 407, 407, 434, 455, 479, 479, 590, 590, 590, 620, 661, 663, 663, 696, 696, 710, 710, 752], "ζ = 3/4*": [23, 23, 38, 58, 58, 70, 78, 78, 86, 96, 96, 107, 107, 117, 120, 120, 126, 126, 133, 133, 133, 144, 151, 151, 152, 165, 169, 180, 202, 202, 221, 237, 251, 251, 252, 252, 276, 276, 306, 314, 314, 318, 347, 363, 363, 375, 375, 381, 405, 405, 430, 453, 477, 477, 588, 593, 593, 612, 659, 659, 670, 697, 697, 710, 710, 756], "ζ = 3/2": [33, 33, 54, 59, 59, 73, 73, 76, 84, 99, 99, 105, 105, 117, 124, 124, 130, 130, 136, 136, 143, 143, 148, 148, 158, 166, 167, 177, 198, 198, 224, 235, 252, 252, 252, 252, 274, 274, 306, 314, 314, 316, 355, 376, 376, 378, 378, 389, 403, 403, 427, 447, 474, 474, 592, 592, 592, 608, 655, 655, 675, 697, 697, 711, 711, 758]}}, "density_of_states": {"bin_width_cm-1": 40, "percent_of_modes": [3, 10, 11, 12, 9, 5, 7, 6, 4, 6, 5, 4, 1, 0, 4, 1, 5, 5, 3]}, "mean_frequency_cm-1": 298, "mean_frequency_by_element_cm-1": {"K": 112, "Te": 178, "O": 407, "F": 186}, "debye_temperature_of_the_mean_frequency_K": 571, "widest_gap_cm-1": 104, "branch_groups": [{"branches": 36, "range_cm-1": [0, 260], "kinetic_energy_percent": {"Te": 42, "O": 28, "K": 17, "F": 14}}, {"branches": 3, "range_cm-1": [273, 306], "kinetic_energy_percent": {"O": 75, "Te": 16}}, {"branches": 15, "range_cm-1": [312, 482], "kinetic_energy_percent": {"O": 86, "Te": 11}}, {"branches": 12, "range_cm-1": [586, 758], "kinetic_energy_percent": {"O": 91}}], "zero_point_energy_meV_per_atom": 55.4, "vibrational_free_energy_meV_per_atom": {"50 K": 55, "100 K": 52, "200 K": 38, "298 K": 15, "600 K": -93, "1000 K": -291}, "vibrational_entropy_J_per_K_mol_atoms": {"50 K": 3.2, "100 K": 8.7, "200 K": 18.4, "298 K": 25.9, "600 K": 41.4, "1000 K": 53.6}, "isochoric_heat_capacity_J_per_K_mol_atoms": {"50 K": 5.3, "100 K": 10.8, "200 K": 17.1, "298 K": 20.3, "600 K": 23.5, "1000 K": 24.4}, "isochoric_specific_heat_at_298_K_J_per_g_K": 0.416, "mean_on_site_force_constant_N_per_m": {"K": 32, "Te": 405, "O": 194, "F": 48}, "rms_displacement_along_one_axis_at_298_K_Å": {"K": 0.152, "Te": 0.109, "O": 0.138, "F": 0.156}, "rms_displacement_along_one_axis_at_0_K_Å": {"K": 0.066, "Te": 0.037, "O": 0.064, "F": 0.077}, "rms_displacement_by_axis_at_298_K_Å": {"K": {"c": 0.145, "perpendicular to c": 0.156}, "Te": {"c": 0.125, "perpendicular to c": 0.1}, "O": {"c": 0.154, "perpendicular to c": 0.13}, "F": {"c": 0.165, "perpendicular to c": 0.15}}}, "ground_state": {"method": "r²SCAN", "program": "dft", "energy_above_hull_meV_per_atom": 0, "magnetic_order": "none"}, "notes_on_the_results": {"notes": ["The zone's boundary is listed only where a wave doubles the cell. The softest mode there has 66% of its kinetic energy on Te and 32% on O, and moves the atoms mostly along c. O moves furthest."]}, "run_times": {"this_property": ["r²SCAN single point, 23 runs (22 atoms, 32 k-points): 17 to 46 s each on 4 vCPUs, summing to 14 min.", "r²SCAN single point, 77 runs (44 atoms, 16 k-points): 16 to 28 s each on 16 vCPUs (AMD EPYC), summing to 25 min.", "r²SCAN DFPT permittivity and Born charges with their ground state (22 atoms, 32 k-points, further k-points of its own for the field's response): 15 s on 16 vCPUs (AMD EPYC).", "phonopy, phonon spectrum and thermal properties from given force constants (22 atoms): 6 s on 4 vCPUs (AMD EPYC).", "phonopy, phonon density of states from given force constants (22 atoms): 3 s on 4 vCPUs (AMD EPYC).", "phonopy, phonon dispersion from given force constants (22 atoms): 2 s on 4 vCPUs (AMD EPYC).", "Together these used 7.6 vCPU-hours."]}}